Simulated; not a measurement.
{"formula": "Rb4NaPu3O12", "space_group": "Im-3m", "property": "refractive index and optical absorption", "method": {"name": "r²SCAN by independent particles, moved to HSE06's gap, without excitons, local fields, phonons or spin–orbit coupling", "program": "dft", "known_error": "We have no test on magnets, and in our tests on 54 other crystals with direct gaps over 1.2 eV, it missed the refractive index measured below the gap by 3% on average."}, "notes": ["Spin–orbit coupling, which is left out, splits a partly filled f shell, and may change the gap and this spectrum markedly.", "The onsets share the error of HSE06's gap. We have no test on such magnets, and in our tests on four magnetic dioxides of actinides HSE06 missed the measured gap by 0.3 eV on average.", "The remaining notes are on the crystal's structure and ground state.", "A partly filled 5f shell has several states in r²SCAN, and a calculation can end in one that is up to 0.1 eV per atom above the lowest, with another gap and another ranking of the magnetic orders.", "r²SCAN puts the filled 5f levels of plutonium too high and the empty ones too low, so the real gap may be much wider than r²SCAN's, as it was by 1.5 to 2 eV in our tests of three dioxides.", "With spin–orbit coupling a gap in r²SCAN is usually too narrow, so it needn't be nearer the real one than the gap without.", "r²SCAN can choose the wrong magnetic order, or give one to a crystal that really has none."], "caution": "Some of these results are doubtful; see the notes after them.", "values": {"refractive_index_at_long_wavelengths": 2.1, "electronic_permittivity": 4.42, "refractive_index_at_589_nm": 2.24, "abbe_number": null, "onset_of_direct_absorption_at_1_per_μm_eV": 2.62, "onset_above_band_gap_eV": 0.32, "onset_of_direct_absorption_at_10_per_μm_eV": 2.96, "direct_absorption_at_589_nm_per_μm": 0, "efficiency_of_an_ideal_solar_cell_0.5_μm_thick_by_direct_absorption_percent": 9.6}, "structure": {"cell": {"a": 8.635}, "sites": [["Rb", "8c", 0.25, 0.25, 0.25], ["Na", "2a", 0, 0, 0], ["Pu", "6b", 0, 0.5, 0.5], ["O", "12d", 0.25, 0, 0.5], ["O", "12e", 0.2854, 0, 0]], "relaxed_in": "r²SCAN", "starting_structure": "a calculated one from the Alexandria database"}, "ground_state": {"method": "r²SCAN", "program": "dft", "energy_above_hull_meV_per_atom": 0, "magnetic_order": "ferrimagnetic"}, "notes_on_the_results": {"notes": ["Every transition is moved up by 1.81 eV, which makes the least direct gap 2.49 eV, as in HSE06. The band gap in HSE06 is 2.30 eV, and without phonons nothing is absorbed between the two.", "The transition across r²SCAN's least direct gap, at Γ, is forbidden or nearly so: its Kane energy 2|p|²/m is under 0.01 eV. No transition at that point up to 3.0 eV higher has a mean Kane energy of 1 eV.", "Some polarisation reaches 1 per μm at 2.57 eV, and at 2.74 eV all of them do, a spread of 0.16 eV.", "Up to 9 eV, the mean ε₂, smoothed by 0.1 eV, has 5 peaks, of which the lowest in energy and the most prominent are 2.3 at 3.1 eV, 3.3 at 4.1 eV, 3.6 at 6.2 eV and 3.8 at 7.5 eV.", "The mean index rises by 0.2169 from 656 to 486 nm, for an Abbe number of 5.7, which doesn't count, since the crystal absorbs at or near those wavelengths.", "Sunlight (AM1.5G) offers 9.0 mA/cm² above the band gap of 2.30 eV, of which a film 500 nm thick on a mirror, with no reflection at its front, absorbs 5.3 by direct transitions. With only the radiative loss of a perfect absorber with that gap, a film's efficiency would be 9.6%. That is as uncertain as the absorption near the edge.", "The shift exceeds the gap that it corrects, so the strength of the absorption near the edge is uncertain. Where that absorption is strong, the index is uncertain too, even at long wavelengths. In a magnet one shift for all transitions is crude, and those within an ion's own shell, which colour many such crystals, are missing. Its magnetic order, with its orbitals, has less symmetry than the given structure, and so adds to any difference between polarisations. Domains, or warmth, would average that part out. With Pu, spin–orbit coupling could lower the edge by anything from almost nothing to about 1.2 eV, and no value from this spectrum is corrected for that. If p, d or f levels of Pu form a band edge, spin–orbit coupling mixes them, which can brighten a weak or forbidden transition, though not one that parity forbids, and can shrink the spread between polarisations. r²SCAN misplaces the f levels of Pu, so the transitions from or to them are unreliable.", "The order of its spins splits polarisations that the given structure makes alike, so the spread of the onsets is unsure, and the birefringence may owe something to that order.", "The remaining notes are on the crystal's structure and ground state.", "The ground state's moments on plutonium are the spins alone, without the orbital moments that spin–orbit coupling brings. The real moments on plutonium, and their order, may be quite different, or they may vanish.", "A distortion to a lower symmetry strains the crystal by up to 0.2% and shifts atoms by up to 0.08 Å, which is averaged out in the structure that is given."]}, "run_times": {"this_property": ["HSE06 single point with band energies, 2 runs (20 atoms, 3×3×3 k-mesh, bands at 5 k-points, spin-polarised): 7.2 to 8.8 min each on 16 vCPUs.", "PBEsol+U single point, 2 runs (20 atoms, 8 k-points, spin-polarised): 23 to 25 s each on 4 vCPUs (Intel Xeon).", "PBEsol+U search for the lowest filling of the orbitals (20 atoms, 8 k-points, spin-polarised, light settings): 63 s on 4 vCPUs (Intel Xeon).", "r²SCAN single point with independent-particle optics, 2 runs (20 atoms, 108 k-points, spin-polarised): 51 s (1 k-point for the optics, 63 empty bands) and 11 min (102 empty bands, k·p interpolation between the k-points) on 16 vCPUs (AMD EPYC).", "Together these used 7.6 vCPU-hours."]}}